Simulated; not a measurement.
{"formula": "TiSn2O4", "space_group": "P4_2/mbc", "property": "phonon spectrum", "method": {"name": "harmonic phonons by finite displacements in r²SCAN", "program": "The DFT code for the forces and phonopy 4.13 for the interpolation, with our own scripts for the force constants and sums", "known_error": "In our tests of r²SCAN on insulators without moments, the highest optical frequency at Γ, without any longitudinal shift, was typically 1.3% from the measured one (91 crystals) and the entropy at 298 K 1.2% (62), with nine in ten within about 6 and 4%, but one soft polar mode was 30% too low."}, "notes": ["The force constants are from frozen waves at 6 distinct wavevectors, on a superlattice that is at least 11 Å across.", "The LO–TO splitting is from Born charges and ε∞ found by perturbation theory with r²SCAN.", "The sums over the modes are given whether or not the crystal survives to each temperature, and leave out anharmonicity and thermal expansion.", "An instability between the calculated wavevectors could be missed, as could a weak one to a uniform strain.", "The Debye temperature is that of a Debye spectrum with the same mean frequency, and can lie far from the usual one, which rests on the sound waves.", "Wavevectors q are in the reciprocal axes of the conventional cell.", "The values leave out spin–orbit coupling.", "The remaining notes are on the crystal's structure and ground state.", "The gap in r²SCAN is typically 20 to 30% too narrow, by our tests."], "caution": "Some of these results are doubtful; see the notes after them.", "values": {"has_imaginary_modes": null, "highest_frequency_cm-1": 654, "optical_frequencies_at_gamma_cm-1": [40, 46, 46, 54, 60, 68, 76, 79, 79, 95, 95, 101, 101, 105, 115, 123, 123, 125, 128, 130, 130, 153, 160, 160, 164, 168, 177, 180, 186, 187, 187, 210, 231, 231, 236, 245, 246, 287, 294, 294, 295, 295, 344, 344, 352, 352, 368, 368, 378, 385, 385, 405, 405, 406, 406, 407, 417, 417, 424, 449, 458, 458, 461, 467, 474, 508, 511, 515, 518, 518, 538, 541, 541, 587, 587, 601, 621, 628, 631, 652, 653], "frequencies_at_zone_boundary_cm-1": {"M": [14, 14, 36, 36, 46, 46, 51, 51, 63, 63, 88, 88, 99, 99, 102, 102, 106, 106, 124, 124, 124, 124, 127, 127, 160, 160, 162, 162, 164, 164, 177, 177, 184, 184, 230, 230, 238, 238, 246, 246, 294, 294, 296, 296, 320, 320, 358, 358, 359, 359, 369, 369, 384, 384, 406, 406, 407, 407, 415, 415, 421, 421, 453, 453, 469, 469, 490, 490, 508, 508, 512, 512, 519, 519, 574, 574, 591, 591, 625, 625, 650, 650, 652, 652], "X": [38, 38, 41, 41, 51, 51, 55, 55, 67, 67, 70, 70, 100, 100, 106, 106, 106, 106, 119, 119, 121, 121, 135, 135, 146, 146, 165, 165, 173, 173, 174, 174, 199, 199, 230, 230, 235, 235, 247, 247, 294, 294, 296, 296, 316, 316, 360, 360, 362, 362, 371, 371, 382, 382, 404, 404, 418, 418, 419, 419, 431, 431, 455, 455, 465, 465, 493, 493, 509, 509, 519, 519, 538, 538, 540, 540, 594, 594, 625, 625, 641, 641, 652, 652], "Z": [45, 45, 49, 49, 77, 77, 80, 80, 80, 80, 83, 83, 98, 98, 104, 104, 104, 104, 114, 114, 158, 158, 175, 175, 184, 184, 200, 200, 209, 209, 221, 221, 246, 246, 258, 258, 269, 269, 287, 287, 314, 314, 322, 322, 327, 327, 338, 338, 343, 343, 362, 362, 367, 367, 371, 371, 388, 388, 413, 413, 427, 427, 447, 447, 458, 458, 481, 481, 484, 484, 516, 516, 565, 565, 572, 572, 586, 586, 599, 599, 644, 644, 648, 648], "R": [47, 47, 55, 55, 67, 67, 78, 78, 86, 86, 89, 89, 91, 91, 94, 94, 117, 117, 117, 117, 163, 163, 165, 165, 188, 188, 194, 194, 212, 212, 214, 214, 252, 252, 254, 254, 273, 273, 279, 279, 318, 318, 321, 321, 335, 335, 345, 345, 349, 349, 351, 351, 361, 361, 370, 370, 400, 400, 404, 404, 431, 431, 443, 443, 465, 465, 473, 473, 493, 493, 505, 505, 564, 564, 574, 574, 588, 588, 599, 599, 644, 644, 645, 645], "A": [57, 57, 57, 57, 69, 69, 69, 69, 80, 80, 80, 80, 100, 100, 100, 100, 121, 121, 121, 121, 160, 160, 160, 160, 192, 192, 192, 192, 213, 213, 213, 213, 252, 252, 252, 252, 280, 280, 280, 280, 321, 321, 321, 321, 336, 336, 336, 336, 340, 340, 340, 340, 373, 373, 373, 373, 407, 407, 407, 407, 430, 430, 430, 430, 483, 483, 483, 483, 488, 488, 488, 488, 568, 568, 568, 568, 594, 594, 594, 594, 644, 644, 644, 644]}, "dispersion_cm-1": {"(ζ, 0, 0)": {"ζ = 0": [0, 0, 0, 40, 46, 46, 54, 60, 68, 76, 79, 79, 95, 101, 101, 103, 105, 115, 123, 123, 125, 128, 130, 131, 153, 160, 160, 165, 168, 177, 180, 186, 187, 193, 210, 231, 236, 245, 246, 258, 287, 294, 295, 295, 297, 343, 344, 352, 357, 368, 368, 378, 385, 385, 405, 406, 406, 407, 417, 417, 424, 449, 452, 458, 461, 467, 474, 508, 511, 515, 518, 518, 538, 538, 541, 545, 587, 601, 621, 628, 631, 645, 652, 653], "ζ = 1/4*": [20, 28, 38, 40, 44, 48, 55, 56, 68, 69, 76, 77, 98, 99, 103, 103, 108, 114, 116, 122, 122, 124, 133, 133, 150, 152, 161, 167, 170, 176, 176, 178, 195, 198, 216, 230, 240, 242, 242, 255, 291, 295, 296, 296, 301, 334, 349, 357, 359, 369, 369, 373, 384, 384, 404, 405, 412, 413, 418, 418, 423, 445, 451, 458, 462, 471, 475, 508, 509, 510, 519, 519, 538, 538, 539, 543, 589, 599, 622, 627, 635, 645, 652, 653], "ζ = 1/2": [38, 38, 41, 41, 51, 51, 55, 55, 67, 67, 70, 70, 100, 100, 106, 106, 106, 106, 119, 119, 121, 121, 135, 135, 146, 146, 165, 165, 173, 173, 174, 174, 199, 199, 230, 230, 235, 235, 247, 247, 294, 294, 296, 296, 316, 316, 360, 360, 362, 362, 371, 371, 382, 382, 404, 404, 418, 418, 419, 419, 431, 431, 455, 455, 465, 465, 493, 493, 509, 509, 519, 519, 538, 538, 540, 540, 594, 594, 625, 625, 641, 641, 652, 652]}, "(ζ, ζ, 0)": {"ζ = 0": [0, 0, 0, 40, 46, 46, 54, 60, 68, 76, 79, 79, 95, 101, 101, 103, 105, 115, 123, 123, 125, 128, 130, 131, 153, 160, 160, 165, 168, 177, 180, 186, 187, 193, 210, 231, 236, 245, 246, 258, 287, 294, 295, 295, 297, 343, 344, 352, 357, 368, 368, 378, 385, 385, 405, 406, 406, 407, 417, 417, 424, 449, 452, 458, 461, 467, 474, 508, 511, 515, 518, 518, 538, 538, 541, 545, 587, 601, 621, 628, 631, 645, 652, 653], "ζ = 1/4": [6, 26, 40, 43, 50, 50, 56, 58, 63, 66, 69, 82, 96, 101, 106, 106, 107, 110, 113, 121, 123, 125, 132, 133, 151, 152, 161, 165, 170, 172, 173, 179, 188, 200, 221, 230, 238, 239, 247, 252, 292, 293, 296, 296, 306, 330, 352, 356, 362, 368, 369, 371, 382, 385, 403, 405, 407, 413, 419, 419, 421, 437, 451, 457, 462, 470, 480, 504, 508, 509, 519, 519, 520, 525, 556, 564, 589, 597, 623, 627, 639, 648, 652, 653], "ζ = 1/2": [14, 14, 36, 36, 46, 46, 51, 51, 63, 63, 88, 88, 99, 99, 102, 102, 106, 106, 124, 124, 124, 124, 127, 127, 160, 160, 162, 162, 164, 164, 177, 177, 184, 184, 230, 230, 238, 238, 246, 246, 294, 294, 296, 296, 320, 320, 358, 358, 359, 359, 369, 369, 384, 384, 406, 406, 407, 407, 415, 415, 421, 421, 453, 453, 469, 469, 490, 490, 508, 508, 512, 512, 519, 519, 574, 574, 591, 591, 625, 625, 650, 650, 652, 652]}, "(0, 0, ζ)": {"ζ = 0": [0, 0, 0, 40, 46, 46, 60, 68, 76, 79, 79, 95, 95, 101, 101, 105, 114, 115, 123, 123, 125, 128, 130, 130, 160, 160, 165, 168, 177, 180, 186, 187, 187, 210, 214, 231, 231, 236, 245, 287, 294, 294, 295, 295, 343, 344, 352, 352, 368, 368, 378, 385, 385, 404, 405, 405, 406, 406, 407, 417, 417, 424, 449, 458, 458, 461, 467, 474, 511, 515, 518, 518, 538, 541, 541, 587, 587, 601, 621, 624, 628, 631, 652, 653], "ζ = 1/4*": [28, 28, 50, 50, 63, 70, 70, 70, 77, 78, 87, 87, 90, 104, 111, 112, 112, 114, 117, 117, 156, 164, 169, 169, 171, 176, 177, 179, 191, 191, 196, 196, 218, 228, 237, 237, 240, 243, 284, 284, 284, 294, 294, 296, 336, 342, 342, 351, 361, 361, 373, 373, 373, 390, 390, 404, 407, 409, 409, 419, 426, 430, 436, 436, 453, 453, 470, 486, 497, 503, 503, 521, 552, 552, 557, 582, 582, 594, 616, 617, 637, 639, 647, 649], "ζ = 1/2": [45, 45, 49, 49, 77, 77, 80, 80, 80, 80, 83, 83, 98, 98, 104, 104, 104, 104, 114, 114, 158, 158, 175, 175, 184, 184, 200, 200, 209, 209, 221, 221, 246, 246, 258, 258, 269, 269, 287, 287, 314, 314, 322, 322, 327, 327, 338, 338, 343, 343, 362, 362, 367, 367, 371, 371, 388, 388, 413, 413, 427, 427, 447, 447, 458, 458, 481, 481, 484, 484, 516, 516, 565, 565, 572, 572, 586, 586, 599, 599, 644, 644, 648, 648]}}, "density_of_states": {"bin_width_cm-1": 40, "percent_of_modes": [1, 10, 11, 5, 10, 5, 4, 6, 7, 7, 8, 5, 6, 2, 5, 3, 4]}, "mean_frequency_cm-1": 306, "mean_frequency_by_element_cm-1": {"Ti": 284, "Sn": 129, "O": 400}, "debye_temperature_of_the_mean_frequency_K": 587, "widest_gap_cm-1": 0, "zero_point_energy_meV_per_atom": 56.9, "vibrational_free_energy_meV_per_atom": {"50 K": 56, "100 K": 54, "200 K": 41, "298 K": 20, "600 K": -81, "1000 K": -272}, "vibrational_entropy_J_per_K_mol_atoms": {"50 K": 2.8, "100 K": 7.5, "200 K": 16.6, "298 K": 23.9, "600 K": 39.4, "1000 K": 51.7}, "isochoric_heat_capacity_J_per_K_mol_atoms": {"50 K": 4.6, "100 K": 9.6, "200 K": 16.6, "298 K": 20.2, "600 K": 23.5, "1000 K": 24.4}, "isochoric_specific_heat_at_298_K_J_per_g_K": 0.404, "mean_on_site_force_constant_N_per_m": {"Ti": 287, "Sn": 175, "O": 173}, "rms_displacement_along_one_axis_at_298_K_Å": null, "rms_displacement_along_one_axis_at_0_K_Å": null, "rms_displacement_by_axis_at_298_K_Å": null}, "structure": {"cell": {"a": 8.535, "c": 5.922}, "sites": [["Ti", "4d", 0, 0.5, 0.25], ["Sn", "8h", 0.148, 0.1633, 0], ["O", "8g", 0.3366, 0.8366, 0.25], ["O", "8h", 0.0979, 0.6191, 0]], "relaxed_in": "r²SCAN", "starting_structure": "a calculated one from the Materials Project"}, "ground_state": {"method": "r²SCAN", "program": "dft", "energy_above_hull_meV_per_atom": 23, "magnetic_order": "none"}, "notes_on_the_results": {"notes": ["No mode is imaginary at the wavevectors that were calculated. Between them the interpolation dips to 14i cm⁻¹ in a few modes, which is probably its own error. Calculated directly at q = (1/4, 1/4, 0), where it gave 14i, the lowest mode is 6 cm⁻¹.", "The optical frequencies at Γ are without the shift of the longitudinal modes, which takes none above the highest.", "The zone's boundary is listed only where a wave doubles the cell. The softest mode there has 65% of its kinetic energy on Sn, 18% on O and 18% on Ti, and moves the atoms mostly perpendicular to c. Ti moves furthest.", "The spectrum has no gap wider than 6 cm⁻¹.", "The displacements are unsettled and may be far off, and the sums at 50 to 200 K are less sure than the rest, since they rest on the longest waves, which the interpolation makes too soft.", "A mode at Γ or on the zone's boundary is too soft, beside the calculation's noise, to be sure of its frequency or that it's real.", "The dispersion's lines are in the reciprocal axes of the conventional cell, and run from Γ up to the wave that doubles the primitive cell. A point with * is interpolated, which is least sure for the lowest branches, and can make a real mode imaginary. At ζ = 0 the longitudinal modes have their shift for that direction. Here the interpolation may well make the lowest modes too soft."]}, "run_times": {"this_property": ["r²SCAN single point (28 atoms, 64 k-points): 35 s on 4 vCPUs (AMD EPYC).", "r²SCAN single point, 71 runs: from 23 s (28 atoms, 64 k-points) to 2.1 min (112 atoms, 16 k-points) on 16 vCPUs (AMD EPYC), summing to 67 min.", "r²SCAN DFPT permittivity and Born charges with their ground state (28 atoms, 54 k-points, further k-points of its own for the field's response): 76 s on 16 vCPUs (AMD EPYC).", "phonopy, phonon spectrum and thermal properties from given force constants (28 atoms): 5 s on 4 vCPUs (AMD EPYC).", "phonopy, phonon density of states from given force constants (28 atoms): 2 s on 4 vCPUs (Intel Xeon).", "phonopy, phonon dispersion from given force constants (28 atoms): 2 s on 4 vCPUs (Intel Xeon).", "Together these used 18 vCPU-hours."]}}